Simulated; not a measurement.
{"formula": "CoNiPd3", "space_group": "P2_1/m", "property": "electric field gradients and quadrupole couplings", "method": {"name": "r²SCAN", "program": "our DFT code", "known_error": "In our tests on 74 crystals, none a known magnet or with a U, 83 quadrupole couplings lay typically 10% from the measured ones, but small ones can be far off, and in four salts with nearly degenerate d orbitals Fe's Mössbauer splittings were mostly 1.6 to 3 times too large."}, "notes": ["The gradients are for atoms at rest. Vzz is the tensor's principal value of largest size. A coupling is the size of eQVzz/h, for the isotope's tabulated quadrupole moment Q (Stone, IAEA, INDC(NDS)-0833, 2021). A site's number counts its element's sites in the structure's order.", "The gradient at Ni is less sure than the known error says. In our repeats of gradients over 0.3 × 10²¹ V/m² that passed our other checks, our DFT code's and VASP's sizes differed by over a quarter at 17 of 48 sites of Ni and 12 of 44 of Ir, against 4% of all others.", "The gradients are those of the magnetic state, whose order, uneven filling of the orbitals or slight distortion can give a site a gradient or an asymmetry that the structure's symmetry forbids. Where it makes a site's atoms differ, the largest is given. An NQR line leaves out the hyperfine field of that order, which would split it.", "The remaining notes are on the crystal's structure and ground state.", "r²SCAN puts the magnetic metals Cr, Fe and Co too low in energy beside many of their compounds, so one that has been made can seem unstable, most of all where that element is among its competing phases.", "r²SCAN can give a metal moments that are too large, or that the real one lacks, and can choose the wrong order."], "caution": "Some of these results are doubtful; see the notes after them.", "values": {"sites": {"Co": {"Vzz_1e21_V_per_m2": 5.85, "asymmetry": 0.09, "Vzz_axis": "at 45° to its shortest bond (to Ni)", "isotope": "59Co", "quadrupole_coupling_size_MHz": 59.4, "highest_NQR_line_MHz": 12.7}, "Ni": {"Vzz_1e21_V_per_m2": -1.74, "asymmetry": 0.95, "isotope": "61Ni", "quadrupole_coupling_size_MHz": 6.81, "highest_NQR_line_MHz": 3.88}, "Pd1": {"Vzz_1e21_V_per_m2": 0.51, "asymmetry": 0.22, "isotope": "105Pd", "quadrupole_coupling_size_MHz": 8.2, "highest_NQR_line_MHz": 2.44}, "Pd2": {"Vzz_1e21_V_per_m2": 2.16, "asymmetry": 0.08, "isotope": "105Pd", "quadrupole_coupling_size_MHz": 34.5, "highest_NQR_line_MHz": 10.3}, "Pd3": {"Vzz_1e21_V_per_m2": 1.82, "asymmetry": 0.19, "isotope": "105Pd", "quadrupole_coupling_size_MHz": 29.0, "highest_NQR_line_MHz": 8.65}}}, "structure": {"cell": {"a": 5.931, "b": 3.812, "c": 5.942, "beta": 90.58}, "sites": [["Co", "2e", 0.0503, 0.25, 0.3382], ["Ni", "2e", 0.8607, 0.25, 0.9577], ["Pd", "2e", 0.2302, 0.25, 0.7471], ["Pd", "2e", 0.4404, 0.25, 0.148], ["Pd", "2e", 0.67, 0.25, 0.5567]], "relaxed_in": "r²SCAN", "starting_structure": "a calculated one from the Alexandria database"}, "ground_state": {"method": "r²SCAN", "program": "our DFT code", "energy_above_hull_meV_per_atom": 34, "magnetic_order": "ferromagnetic"}, "notes_on_the_results": {"notes": ["By Löwdin's projections, Co's d orbitals hold 7.58 electrons, and dxy + dx²−y² − (dxz + dyz)/2 − dz² is +0.17, with z along the axis of Vzz. These counts move charge from anions to cations, so they compare only between sites with like neighbours, and to about 0.03 electron. A positive imbalance makes Vzz more positive, but uneven p orbitals, which aren't counted, often outweigh it.", "The gradient at Pd1, Pd2 and Pd3 is what is left of large parts that cancel. In our repeats of gradients over 0.3 × 10²¹ V/m² that passed our other checks, our DFT code's and VASP's sizes differed by over a quarter at 3 of 36 sites of Pd and 12 of 55 of Pt.", "At Ni, Pd1, Pd2 and Pd3, a coarser mesh of k-points may change the gradient by up to a quarter, or by 0.04 × 10²¹ V/m² where it is small.", "Where the asymmetry is near 1, Vzz's sign and axis say little."]}, "run_times": {"this_property": ["Our DFT code, r²SCAN single point with electric field gradients, 2 runs (10 atoms, spin-polarised): 4.0 min (1,408 k-points) and 7.7 min (2,940 k-points) on 16 vCPUs (AMD EPYC).", "Our DFT code, r²SCAN single point (10 atoms, 648 k-points, spin-polarised): 2.1 min on 16 vCPUs (AMD EPYC).", "Together these used 3.7 vCPU-hours."]}}